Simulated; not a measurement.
{"formula": "La2FeRu2", "space_group": "Immm", "property": "Mössbauer parameters", "of": {"nucleus": "99Ru"}, "method": {"name": "r²SCAN", "program": "dft", "known_error": "In our tests its isomer shifts missed 11 measured ones by 0.06 mm/s on average, of a range of 1.9."}, "notes": ["The parameters are for atoms at rest. Velocities are for the γ ray of 89.4 keV. The coupling is eQVzz, for the excited level's tabulated quadrupole moment Q of +231 mb (Stone, IAEA, INDC(NDS)-0833, 2021).", "The hyperfine field rests on the calculated magnetic order, leaves out its orbital and dipolar parts, which can be as large, and isn't given as a value. In our tests on two oxides, with parallel spins, it was 0.9 and 2.9 times the measured one.", "The isomer shift is against Ru metal, from the density at the nucleus by a straight line that is fitted to the measured shifts of 11 sites. Four of those are complex ions, which we calculated in salts of our own choice. We haven't compared this nucleus's calculated couplings with measured ones.", "The gradients are those of the magnetic state, whose order, uneven filling of the orbitals or slight distortion can give a site a gradient or an asymmetry that the structure's symmetry forbids.", "The remaining notes are on the crystal's structure and ground state.", "r²SCAN puts the magnetic metals Cr, Fe and Co too low in energy beside many of their compounds, so one that has been made can seem unstable, most of all where that element is among its competing phases.", "r²SCAN can give a metal moments that are too large, or that the real one lacks, and can choose the wrong order."], "caution": "The crystal's structure or ground state is in some doubt; see the notes after the results.", "values": {"sites": {"Ru": {"isomer_shift_mm_per_s": 0.11, "quadrupole_coupling_mm_per_s": -0.93, "Vzz_1e21_V_per_m2": -12.0, "asymmetry": 0.46, "Vzz_axis": "along b", "contact_hyperfine_field_T": null}}}, "structure": {"cell": {"a": 4.029, "b": 6.022, "c": 8.727}, "sites": [["La", "4i", 0, 0, 0.2973], ["Fe", "2b", 0, 0.5, 0.5], ["Ru", "4g", 0, 0.2502, 0]], "relaxed_in": "r²SCAN", "starting_structure": "a calculated one from the Alexandria database"}, "ground_state": {"method": "r²SCAN", "program": "dft", "energy_above_hull_meV_per_atom": 61, "magnetic_order": "antiferromagnetic"}, "notes_on_the_results": {"notes": ["At Ru the calculation gives a contact hyperfine field of zero.", "By Löwdin's projections, Ru's d orbitals hold 7.56 electrons, and dxy + dx²−y² − (dxz + dyz)/2 − dz² is +0.09, with z along the axis of Vzz. These counts move charge from anions to cations, so they compare only between sites with like neighbours, and to about 0.03 electron. A positive imbalance makes Vzz more positive, but uneven p orbitals, which aren't counted, often outweigh it.", "The remaining notes are on the crystal's structure and ground state.", "A non-collinear magnetic order, of which none was calculated, is likely to be lower.", "In its magnetic order, a distortion strains the crystal by up to 1.3% and shifts atoms by up to 0.04 Å, which is averaged out in the structure that is given."]}, "run_times": {"this_property": ["r²SCAN single point with electric field gradients, 2 runs (10 atoms, spin-polarised): 57 s (945 k-points) and 4.0 min (2,025 k-points) on 16 vCPUs (AMD EPYC).", "r²SCAN single point (10 atoms, 384 k-points, spin-polarised): 38 s on 16 vCPUs (AMD EPYC).", "Together these used 90 vCPU-minutes."]}}